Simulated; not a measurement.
{"formula": "C8H9ClO2", "space_group": "Pnma", "property": "electric field gradients and quadrupole couplings", "method": {"name": "r²SCAN+rVV10", "program": "dft", "known_error": "In our tests on 74 crystals, 83 quadrupole couplings of various elements lay typically 10% from the measured ones, and within 25% four times in five, though small ones can be far off."}, "notes": ["The gradients are for atoms at rest. Vzz is the tensor's principal value of largest size. A coupling is the size of eQVzz/h, for the isotope's tabulated quadrupole moment Q (Stone, IAEA, INDC(NDS)-0833, 2021). A site's number counts its element's sites in the structure's order.", "Our tests had no ²H. Where water or a CH₃, NH₃ or NH₄ group turns, a measured coupling is an average, and can be far smaller.", "The remaining notes are on the crystal's structure and ground state.", "In a crystal of molecules, the gap in r²SCAN+rVV10 was typically 35 to 45% narrower than by G₀W₀ in our tests."], "structure": {"cell": {"a": 11.882, "b": 13.297, "c": 4.756}, "sites": [["C", "4c", 0.0804, 0.25, 0.1119], ["C", "4c", 0.4158, 0.25, 0.8026], ["C", "8d", 0.0411, 0.1587, 0.0134], ["C", "8d", 0.0416, 0.6599, 0.1953], ["C", "8d", 0.1614, 0.5618, 0.4907], ["H", "4c", 0.3533, 0.25, 0.9677], ["H", "8d", 0.0702, 0.0874, 0.0948], ["H", "8d", 0.1321, 0.5938, 0.689], ["H", "8d", 0.1781, 0.0182, 0.5177], ["H", "8d", 0.238, 0.6004, 0.4227], ["O", "8d", 0.0763, 0.5678, 0.2805], ["Cl", "4c", 0.1841, 0.25, 0.3722]], "relaxed_in": "r²SCAN+rVV10", "starting_structure": "a measured one from the Crystallography Open Database"}, "values": {"sites": {"C1": {"Vzz_1e21_V_per_m2": -3.71, "asymmetry": 0.65}, "C2": {"Vzz_1e21_V_per_m2": 0.88, "asymmetry": 0.51}, "C3": {"Vzz_1e21_V_per_m2": 1.1, "asymmetry": 0.4}, "C4": {"Vzz_1e21_V_per_m2": -3.51, "asymmetry": 0.07}, "C5": {"Vzz_1e21_V_per_m2": 4.55, "asymmetry": 0.04}, "H1": {"Vzz_1e21_V_per_m2": 2.9, "asymmetry": 0.12, "isotope": "2H", "quadrupole_coupling_size_MHz": 0.2, "highest_NQR_line_MHz": 0.156}, "H2": {"Vzz_1e21_V_per_m2": 2.84, "asymmetry": 0.09, "isotope": "2H", "quadrupole_coupling_size_MHz": 0.196, "highest_NQR_line_MHz": 0.152}, "H3": {"Vzz_1e21_V_per_m2": 2.68, "asymmetry": 0.08, "isotope": "2H", "quadrupole_coupling_size_MHz": 0.185, "highest_NQR_line_MHz": 0.143}, "H4": {"Vzz_1e21_V_per_m2": 2.75, "asymmetry": 0.1, "isotope": "2H", "quadrupole_coupling_size_MHz": 0.19, "highest_NQR_line_MHz": 0.147}, "H5": {"Vzz_1e21_V_per_m2": 2.66, "asymmetry": 0.08, "isotope": "2H", "quadrupole_coupling_size_MHz": 0.184, "highest_NQR_line_MHz": 0.142}, "O": {"Vzz_1e21_V_per_m2": 17.4, "asymmetry": 0.67, "isotope": "17O", "quadrupole_coupling_size_MHz": 10.8, "highest_NQR_line_MHz": 3.02}, "Cl": {"Vzz_1e21_V_per_m2": 34.5, "asymmetry": 0.09, "Vzz_axis": "towards a neighbouring C", "isotope": "35Cl", "quadrupole_coupling_size_MHz": 68.2, "highest_NQR_line_MHz": 34.1}}}, "ground_state": {"method": "r²SCAN+rVV10", "program": "dft", "energy_above_hull_meV_per_atom": 241, "magnetic_order": "none"}, "notes_on_the_results": {"notes": ["Among the atoms of Cl, Vzz lies along 2 different directions.", "By Löwdin's projections, Cl's p orbital along the axis of Vzz holds 1.28 electrons, and the two across it 1.94 each on average. These counts move charge from anions to cations, so they compare only between sites with like neighbours, and to about 0.03 electron. In our tests such counts followed large changes of a gradient, but not always those of about 10%.", "The remaining notes are on the crystal's structure and ground state.", "Its volume ends 5% smaller than in the measured structure from which it began. The calculation leaves out thermal and zero-point expansion."]}, "run_times": {"this_property": ["r²SCAN+rVV10 single point with electric field gradients (80 atoms, 72 k-points): 32 s on 16 vCPUs (Intel Xeon).", "r²SCAN+rVV10 single point (80 atoms, 72 k-points): 41 s on 16 vCPUs (Intel Xeon).", "Together these used 19 vCPU-minutes."]}}